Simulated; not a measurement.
{"formula": "AuNpN", "space_group": "P4/nmm", "property": "Mössbauer parameters", "of": {"nucleus": "197Au"}, "method": {"name": "r²SCAN", "program": "dft", "known_error": "Those of linear gold(I) were 11 to 38% too small, and those of square-planar gold(III) up to 1.9 mm/s off, most of all where the measured one is near zero. These runs use the DFT code's usual PAW data, as the ground state did."}, "notes": ["The hyperfine field rests on the calculated magnetic order, leaves out its orbital and dipolar parts, which can be as large, and isn't given as a value. It has hardly been tested at this nucleus, and may be several times off.", "Spin–orbit coupling is left out, which can move the gradients at and beside Au and Np. In our tests it moved some heavy elements' by next to nothing, and Bi's in Bi₂Se₃ by over half.", "The gradients are those of the magnetic state, whose order, uneven filling of the orbitals or slight distortion can give a site a gradient or an asymmetry that the structure's symmetry forbids.", "The line was fitted to shifts from −1.47 to +2.45 mm/s, so one outside that range may be further off.", "The remaining notes are on the crystal's structure and ground state.", "A partly filled 5f shell has several states in r²SCAN, and a calculation can end in one that is up to 0.1 eV per atom above the lowest, with another gap and another ranking of the magnetic orders. In our tests, r²SCAN's volumes for metals with moments on uranium, plutonium or americium ran from 6% too small to 15% too large.", "The ground state's moments on neptunium are the spins alone, without the orbital moments that spin–orbit coupling brings. The real moments on neptunium, and their order, may be quite different, and in many such metals they vanish.", "DFT can miss strong correlation in the 5f bands of neptunium, so the real states at the Fermi level may be quite different.", "r²SCAN can give a metal moments that are too large, or that the real one lacks, and can choose the wrong order."], "values": {"sites": {"Au": {"isomer_shift_mm_per_s": null, "quadrupole_splitting_mm_per_s": 1.55, "Vzz_1e21_V_per_m2": 14.7, "asymmetry": 0, "Vzz_axis": "along c (towards a neighbouring Np)", "contact_hyperfine_field_T": null}}}, "structure": {"origin_choice": 2, "cell": {"a": 3.903, "c": 7.151}, "sites": [["Au", "2c", 0.25, 0.25, 0.4167], ["Np", "2c", 0.25, 0.25, 0.8458], ["N", "2a", 0.75, 0.25, 0]], "relaxed_in": "r²SCAN", "starting_structure": "a calculated one from the Alexandria database"}, "ground_state": {"method": "r²SCAN", "program": "dft", "energy_above_hull_meV_per_atom": 0, "magnetic_order": "ferromagnetic"}, "notes_on_the_results": {"notes": ["The parameters are for atoms at rest. Velocities are for the γ ray of 77.3 keV. The splitting has the sign of eQVzz, for the ground level's tabulated quadrupole moment Q of +547 mb (Stone, IAEA, INDC(NDS)-0833, 2021).", "At Au the isomer shift comes out as +5.21 mm/s.", "At Au the calculation gives a contact hyperfine field of −252.3 T, counted as positive along the crystal's net spin moment.", "By Löwdin's projections in the DFT code, Au's d orbitals hold 9.69 electrons, and dxy + dx²−y² − (dxz + dyz)/2 − dz² is +0.02, with z along the axis of Vzz. These counts move charge from anions to cations, so they compare only between sites with like neighbours, and to about 0.03 electron. A positive imbalance makes Vzz more positive, but uneven p orbitals, which aren't counted, often outweigh it.", "The isomer shift is against a source in Pt, from the density at the nucleus by a straight line that is fitted to the measured shifts of 12 sites. It misses those by nearly a fifth of their range, so the shift isn't given as a value."]}, "run_times": {"this_property": ["r²SCAN single point with electric field gradients (6 atoms, 3,584 k-points, spin-polarised): 3.9 min on 4 vCPUs (Intel Xeon).", "r²SCAN single point with electric field gradients on a coarser k-mesh as a check (6 atoms, 1,690 k-points, spin-polarised): 2.5 min on 4 vCPUs (Intel Xeon).", "r²SCAN single point (6 atoms, 810 k-points, spin-polarised): 38 s on 4 vCPUs (AMD EPYC).", "Together these used 28 vCPU-minutes."]}}